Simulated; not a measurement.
{"formula": "C4H20I8N2O4Sb2", "space_group": "P2_1/c", "property": "Mössbauer parameters", "of": {"nucleus": "121Sb"}, "method": {"name": "r²SCAN+rVV10", "program": "dft", "known_error": "In our tests its isomer shifts missed 16 measured ones by 0.5 mm/s on average, and its quadrupole couplings missed 83 measured ones of various elements, three of them Sb's, by 10% in the median."}, "notes": ["The parameters are for atoms at rest. Velocities are for the γ ray of 37.13 keV. The coupling is eQVzz, for the ground level's tabulated quadrupole moment Q of −543 mb (Stone, IAEA, INDC(NDS)-0833, 2021).", "The isomer shift is against InSb, from the density at the nucleus by a straight line that is fitted to the measured shifts of 16 sites. In our tests that line put InSb itself at +0.47 mm/s, and not at zero. How well it ranks similar crystals hasn't been tested.", "Spin–orbit coupling is left out, which can move the gradients at and beside Sb and I. In our tests it moved some heavy elements' by next to nothing, and Bi's in Bi₂Se₃ by over half.", "The remaining notes are on the crystal's structure and ground state.", "The gap in r²SCAN+rVV10 is typically 20 to 30% too narrow, by our tests.", "With spin–orbit coupling a gap in r²SCAN+rVV10 is usually too narrow, so it needn't be nearer the real one than the gap without."], "caution": "The crystal's structure or ground state is in some doubt; see the notes after the results.", "structure": {"cell": {"a": 7.239, "b": 12.885, "c": 13.917, "beta": 94.2}, "sites": [["N", "4e", 0.0275, 0.0831, 0.0682], ["H", "4e", 0.0247, 0.03, 0.8279], ["H", "4e", 0.0823, 0.1739, 0.9479], ["H", "4e", 0.107, 0.6126, 0.4306], ["H", "4e", 0.1185, 0.1248, 0.1144], ["H", "4e", 0.1725, 0.5535, 0.6063], ["H", "4e", 0.2357, 0.0677, 0.9721], ["H", "4e", 0.3702, 0.2284, 0.1843], ["H", "4e", 0.3831, 0.1172, 0.2234], ["H", "4e", 0.3805, 0.6865, 0.5], ["H", "4e", 0.4323, 0.6284, 0.4105], ["Sb", "4e", 0.2587, 0.519, 0.0894], ["C", "4e", 0.0287, 0.5273, 0.6009], ["C", "4e", 0.0912, 0.0925, 0.969], ["O", "4e", 0.3461, 0.626, 0.4612], ["O", "4e", 0.3569, 0.156, 0.1642], ["I", "4e", 0.0726, 0.6222, 0.9008], ["I", "4e", 0.1215, 0.6811, 0.2039], ["I", "4e", 0.4042, 0.1519, 0.4389], ["I", "4e", 0.4341, 0.0875, 0.7587]], "relaxed_in": "r²SCAN+rVV10", "starting_structure": "a measured one from the Crystallography Open Database"}, "values": {"sites": {"Sb": {"isomer_shift_mm_per_s": -8.1, "quadrupole_coupling_mm_per_s": 2.32, "Vzz_1e21_V_per_m2": -5.3, "asymmetry": 0.41, "Vzz_axis": "towards a neighbouring I"}}}, "ground_state": {"method": "r²SCAN+rVV10", "program": "dft", "energy_above_hull_meV_per_atom": 46, "magnetic_order": "none"}, "notes_on_the_results": {"notes": ["By Löwdin's projections, Sb's valence shell holds 1.97 s and 2.45 p electrons, of which the p orbital along the axis of Vzz holds 0.83 electrons, and the two across it 0.81 each on average. These counts move charge from anions to cations, so they compare only between sites with like neighbours, and to about 0.03 electron. In our tests an imbalance of under 0.2 electron followed the gradient poorly. In a few test crystals an s electron was worth about −19 mm/s of shift, and a p electron +1.", "The remaining notes are on the crystal's structure and ground state.", "The ground state's band edges weren't searched for again with spin–orbit coupling, so its gap with that may be too wide."]}, "run_times": {"this_property": ["r²SCAN+rVV10 single point with electric field gradients (80 atoms, 45 k-points): 42 s on 16 vCPUs (AMD EPYC).", "r²SCAN+rVV10 single point (80 atoms, 45 k-points): 70 s on 16 vCPUs (AMD EPYC).", "Together these used 30 vCPU-minutes."]}}